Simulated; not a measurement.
{"formula": "SiP2O7", "space_group": "P2_1/c", "property": "band gap", "method": {"name": "HSE06, without phonons or spin–orbit coupling, but for the values that name the coupling", "program": "dft"}, "values": {"band_gap_eV": 8.24, "gap_type": "direct", "valence_top_at": "Γ", "conduction_bottom_at": "Γ", "least_direct_gap_eV": 8.24, "band_gap_with_spin_orbit_eV": 8.24}, "structure": {"cell": {"a": 4.729, "b": 12.032, "c": 9.08, "beta": 122.56}, "sites": [["Si", "4e", 0.0681, 0.1494, 0.3467], ["P", "4e", 0.3307, 0.6974, 0.5525], ["P", "4e", 0.5051, 0.5182, 0.804], ["O", "4e", 0.046, 0.7372, 0.5697], ["O", "4e", 0.1805, 0.0361, 0.2621], ["O", "4e", 0.2187, 0.5646, 0.1421], ["O", "4e", 0.2433, 0.6874, 0.3672], ["O", "4e", 0.3516, 0.2363, 0.3359], ["O", "4e", 0.3876, 0.1108, 0.5631], ["O", "4e", 0.4169, 0.5731, 0.6256]], "relaxed_in": "r²SCAN", "starting_structure": "a measured one from the Crystallography Open Database"}, "ground_state": {"method": "r²SCAN", "program": "dft", "energy_above_hull_meV_per_atom": 0, "band_gap_eV": 7.0, "magnetic_order": "none"}, "notes_on_the_results": {"notes": ["Spin–orbit coupling doesn't change the gap in r²SCAN on this structure, and so is taken not to change HSE06's."], "on_the_method": {"known_error": "In our tests on 19 crystals other than halides to which it gave over 6 eV, HSE06 missed the measured gap, mostly an edge of absorption, by 0.65 eV on average, and was usually too narrow."}}, "run_times": {"this_property": ["HSE06 single point (40 atoms, 12 k-points): 89 s on 16 vCPUs (Intel Xeon).", "r²SCAN+SOC single point with band energies (40 atoms, 24 k-points, with a search for the band edges): 16 min on 16 vCPUs (AMD EPYC).", "Together these used 4.6 vCPU-hours.", "Of these, the runs added for a study of the band edges with spin–orbit coupling used 4.2 vCPU-hours."]}}